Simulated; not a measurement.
{"formula": "Na2Tl(CO3)(PO4)", "space_group": "P2_1/m", "property": "Bader charges", "method": {"name": "r²SCAN, with Bader's analysis of the density", "program": "our DFT code", "known_error": "In our tests on over 100 crystals, our DFT code's and VASP's mean charges of an element differed by 0.01 e in the median, and by about 0.3 e at most, in perchlorates, where our DFT code's match a calculation with all the electrons."}, "notes": ["Sites are numbered by element in the order of the structure's list, and are given only where an element's atoms differ by 0.05 e or more.", "A Bader charge is not an oxidation state: in a salt it's usually smaller, and in an alloy it also counts how the atoms share the space.", "Our own script averages the atoms' charges, and gives any maximum of the density on a bond between two like atoms of a non-metal or metalloid to those atoms.", "The values leave out spin–orbit coupling.", "The remaining notes are on the crystal's structure and ground state.", "The gap in r²SCAN is typically 20 to 30% too narrow, by our tests."], "values": {"mean_charges_e": {"Na": 0.9, "Tl": 1.73, "C": 2.35, "P": 3.86, "O": -1.39}, "charges_of_unlike_sites_e": {"O1": -1.28, "O2": -1.34, "O3": -1.45, "O4": -1.22, "O5": -1.5, "O6": -1.48}, "mean_basin_volumes_Å3": {"Na": 8.9, "Tl": 15.8, "C": 3.5, "P": 2.9, "O": 16.8}}, "structure": {"cell": {"a": 5.214, "b": 6.853, "c": 9.176, "beta": 90.68}, "sites": [["Na", "4f", 0.2341, 0.0019, 0.2874], ["Tl", "2e", 0.2261, 0.25, 0.8733], ["C", "2e", 0.2681, 0.25, 0.5777], ["P", "2e", 0.7218, 0.25, 0.0837], ["O", "2e", 0.042, 0.25, 0.6337], ["O", "2e", 0.3095, 0.25, 0.4437], ["O", "2e", 0.4214, 0.25, 0.0885], ["O", "2e", 0.4626, 0.25, 0.6722], ["O", "2e", 0.7976, 0.25, 0.9209], ["O", "4f", 0.1701, 0.5705, 0.8372]], "relaxed_in": "r²SCAN", "starting_structure": "a calculated one from the Materials Project"}, "ground_state": {"method": "r²SCAN", "program": "our DFT code", "energy_above_hull_meV_per_atom": 17, "magnetic_order": "none"}, "notes_on_the_results": {"notes": ["The basins leave out 4% of the cell, where the density is under 0.001 electrons per bohr³."]}, "run_times": {"this_property": ["Our DFT code, r²SCAN single point with Bader charges (24 atoms, 120 k-points): 24 s on 16 vCPUs (Intel Xeon)."]}}